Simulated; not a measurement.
{"formula": "MnGa2Se2S2", "space_group": "P1", "property": "effective masses", "method": {"name": "r²SCAN without spin–orbit coupling or phonons, as the bare bands' conductivity masses, averaged over each edge's carriers at 300 K", "program": "The DFT code and BoltzTraP2 26.3.1", "known_error": "We have no test on magnets, whose masses depend strongly on the functional."}, "notes": ["A carrier's mass is the harmonic mean over directions.", "The distance to the next band is the least at one k-point, among the states within 0.1 eV of the edge.", "The moments are held in their order, which a real crystal may have lost at 300 K. Another order, even of nearly the same energy, can halve or double a heavy mass.", "The remaining notes are on the crystal's structure and ground state.", "r²SCAN can choose the wrong magnetic order, or give one to a crystal that really has none."], "caution": "The crystal's structure or ground state is in some doubt; see the notes after the results.", "structure": {"cell": {"a": 5.564, "b": 5.599, "c": 6.543, "alpha": 114.47, "beta": 114.74, "gamma": 90.1}, "sites": [["Mn", "1a", 0, 0, 0], ["Ga", "1a", 0.259, 0.7622, 0.4985], ["Ga", "1a", 0.4981, 0.5199, 0.9971], ["Se", "1a", 0.1149, 0.1455, 0.726], ["Se", "1a", 0.8683, 0.4003, 0.2699], ["S", "1a", 0.387, 0.8766, 0.2546], ["S", "1a", 0.6096, 0.6309, 0.7425]], "relaxed_in": "r²SCAN", "starting_structure": "a calculated one from the Open Quantum Materials Database"}, "values": {"electron_mass_mₑ": 1.4, "electron_masses_by_direction_mₑ": {"at 7° from a": 1.0, "at 14° from [1−11]": 1.5, "at 20° from [111]": 2.1}, "electron_density_of_states_mass_mₑ": 1.3, "effective_density_of_conduction_states_at_300_K_per_cm3": 3.8e+19, "distance_to_the_next_conduction_band_of_its_spin_eV": 0.06, "hole_mass_mₑ": 1.9, "hole_masses_by_direction_mₑ": {"at 17° from c": 1.1, "at 8° from a": 1.6, "at 2° from the normal to the ac plane": 20}, "hole_density_of_states_mass_mₑ": 2.6, "effective_density_of_valence_states_at_300_K_per_cm3": 1e+20, "distance_to_the_next_valence_band_of_its_spin_eV": 0.15}, "ground_state": {"method": "r²SCAN", "program": "dft", "energy_above_hull_meV_per_atom": 5, "magnetic_order": "antiferromagnetic"}, "notes_on_the_results": {"notes": ["The magnetic cell is twice as large as the crystal's primitive cell. That folds the bands, so the next band can be the same one, brought from another wavevector.", "The remaining notes are on the crystal's structure and ground state.", "Without a U, the gap in r²SCAN of a compound with moments on an open d shell can be several times too narrow."]}, "run_times": {"this_property": ["r²SCAN single point with band energies, 5 runs (14 atoms, 147 k-points, spin-polarised): from 52 s (bands at 98 k-points) to 2.2 min (bands at 320 k-points) on 16 vCPUs (AMD EPYC), summing to 7.4 min.", "BoltzTraP2, band interpolation and Boltzmann transport (14 atoms, 14 bands, 547 irreducible k-points): 11 s on 4 vCPUs (AMD EPYC).", "Together these used 2.0 vCPU-hours."]}}